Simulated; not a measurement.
{"formula": "Zr6CuAu", "space_group": "Pm-3", "property": "optical response and colour of a metal", "method": {"name": "r²SCAN", "program": "dft", "known_error": "In our tests on 21 metals, its reflectance near 633 nm missed the measured one by 4 percentage points in the median, but by 19 to 28 in copper, TiN and AuAl₂, and in an earlier test by 38 in VN."}, "notes": ["The spectrum is that of independent particles, without local fields or spin–orbit coupling. The free electrons' damping isn't calculated, but taken as 0.1 eV. The transitions between bands are smeared by 0.1 eV, and their lifetimes, which would smooth peaks and dips, are left out.", "A reflectance is a flat surface's at normal incidence, and the colour is that of its mirror reflection in daylight. They and ε are means over polarisations. The film is free-standing and has that mean ε, and the sunlight is AM1.5G. The sphere is far smaller than the wavelength, and a value for a range is a mean over photon energy.", "The lowest plasmon is taken as the first energy at which ε₁ rises through zero with an ε₂ under 2, or under 5 if that zero is sharp. The strongest peak of energy loss can lie far higher. Over 8 eV ε₁ often grazes zero, so the plasmon can be many eV wide, and another zero could have counted. Its energy hasn't been tested against measurement."], "values": {"unscreened_plasma_energy_of_free_electrons_eV": 3.89, "lowest_plasmon_eV": 15.8, "interband_onset_eV": null, "reflectance_percent": {"450 nm": 59, "550 nm": 68, "633 nm": 68, "650 nm": 69}, "permittivity_at_633_nm": {"ε1": -12, "ε2": 25}, "interband_ε2": {"0.5 eV": 72, "0.75 eV": 46, "1 eV": 49, "1.25 eV": 41, "1.5 eV": 46, "2 eV": 24, "3 eV": 11, "5 eV": 6.7}, "plasmonic_quality_−ε1/ε2_at_633_nm": 0.5, "colour_CIELAB": {"L*": 85, "a*": -1, "b*": 5, "C*": 5}, "sunlight_absorbed_by_an_opaque_piece_percent": 33, "daylight_through_a_10_nm_film_percent": 20, "absorption_of_a_small_sphere_in_water_um2_per_um3": {"400 to 700 nm": 15, "700 to 1350 nm": 3.2}, "mean_interband_ε2_from_800_to_2500_nm": 47}, "structure": {"cell": {"a": 5.476}, "sites": [["Zr", "6f", 0.2484, 0, 0.5], ["Cu", "1a", 0, 0, 0], ["Au", "1b", 0.5, 0.5, 0.5]], "relaxed_in": "r²SCAN", "starting_structure": "a calculated one from the Alexandria database"}, "ground_state": {"method": "r²SCAN", "program": "dft", "energy_above_hull_meV_per_atom": 63, "magnetic_order": "none"}, "notes_on_the_results": {"notes": ["The mean ε₁ first rises through zero at 0.82 eV, but with an ε₂ of 52 that is too damped to count as a plasmon. The lowest zero that is sharp, or has little loss, is the plasmon at 15.80 eV.", "Up to 8 eV, the mean ε₂ of the transitions between bands has a local peak of 9.4 at 6.1 eV. It is already over 1 at 0.3 eV, the lowest energy that is looked at, so no onset is given. A clear window, in which it stays under 1 just above the plasmon, is looked for only where the plasmon lies under 5 eV.", "Between 0.5 and 5 eV, a small sphere of it in water absorbs with its most prominent peak at 3.68 eV, where its cross-section for each volume is 58 μm² per μm³ and ε is −2.3 + 6.5i. The sphere's plasmon needs ε₁ near −3.5 and a small ε₂."]}, "run_times": {"this_property": ["r²SCAN single point with independent-particle optics (8 atoms, 432 k-points, 135 bands, k·p interpolation between the k-points): 48 s on 4 vCPUs (AMD EPYC)."]}}